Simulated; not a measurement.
{"formula": "K3YF6", "space_group": "P2_1/c", "property": "the electronic and static permittivities, Born charges and optical vibrations at Γ", "method": {"name": "the dielectric response, starting from the crystal as relaxed in PBE+D3", "program": "our DFT code", "run_in": "PBE+D3", "as_run": ["Our DFT code calculated the response to a field and the vibrations at Γ by perturbation theory in PBE+D3, for the relaxed crystal."], "by_quantity": ["birefringence: PBE+D3, of the electrons alone, at long wavelengths; in size", "refractive index: PBE+D3, of the electrons alone, at long wavelengths"], "in_general": "Perturbation theory gives the electronic permittivity and, except in most magnets, the Born charges. Where it can't take the ground state's functional, another stands in. Harmonic vibrations give the ions' part. Against measurements, r²SCAN's electronic permittivity was typically 5% off (HSE06's 2%), at worst 31% high or 66% low, and the top frequency 3%. Across 120 crystals, r²SCAN's static permittivity was typically 4% off below 20, and 21% above. Our DFT code gives the electrons' response and force constants. A repeat uses VASP. Our own scripts take slopes where runs give only forces or Berry phases, impose symmetry and sum rules, find the modes, and apply Gonze and Lee's formulas."}, "notes": ["Our DFT code calculated the response to a field and the vibrations at Γ by perturbation theory in PBE+D3, for the relaxed crystal."], "structure": {"cell": {"a": 6.33, "b": 6.59, "c": 10.94, "beta": 124.39}, "sites": [["K", "2a", 0, 0, 0], ["K", "4e", 0.2266, 0.0531, 0.7443], ["Y", "2d", 0.5, 0, 0.5], ["F", "4e", 0.1698, 0.1782, 0.4488], ["F", "4e", 0.255, 0.7305, 0.4248], ["F", "4e", 0.3955, 0.0619, 0.2761]], "relaxed_in": "PBE+D3", "starting_structure": "a calculated one from the Materials Project"}, "values": {"electronic_permittivity": 2.0, "static_permittivity": 10.1, "refractive_index": 1.414, "birefringence": 0.008, "lowest_optical_vibration_at_Γ_in_cm⁻¹": 37, "highest_vibration_at_Γ_without_the_longitudinal_shift_in_cm⁻¹": 452, "highest_vibration_at_Γ_with_the_longitudinal_shift_in_cm⁻¹": 455}, "notes_on_the_results": {"notes": ["Electronic permittivity ε∞, with the ions held: 2.00 along b, and from 1.99 to 2.01 in the plane of a and c, with a mean of 2.00. Well below the gap and above the vibrations, the mean gives a refractive index of 1.414, and the birefringence is 0.008.", "Born charges in e, as means over directions: K1 +1.20, K2 +1.16, Y +3.35, F1 −1.14 (principal values −1.64, −0.91 and −0.88), F2 −1.14 (principal values −1.68, −0.90 and −0.86), F3 −1.14 (principal values −1.62, −0.97 and −0.83).", "Static permittivity, with the ions free and the cell held: 7.46 along b, and from 6.77 to 16.0 in the plane of a and c, with a mean of 10.1. Of the 8.07 that the ions add to the mean, 3.35 comes from the vibration at 42 cm⁻¹ (kinetic energy 58% F, 22% K and 20% Y). The lowest vibration that adds 0.1 or more is at 37 cm⁻¹ (53% F, 28% Y and 19% K), and adds 0.42. The polar vibrations' mean frequency, weighted by what each adds and taken over inverse squares, is 57 cm⁻¹.", "Optical vibrations at Γ, without the longitudinal shift, run from 37 to 452 cm⁻¹, and number 57. The lowest one's kinetic energy is 53% F, 28% Y and 19% K, and the highest one's 100% F. With the field that a long polar wave brings, the highest frequency in any direction is 455 cm⁻¹, and that vibration's kinetic energy is 71% F and 26% Y."]}, "run_times": {"this_calculation": ["Our DFT code, PBE+D3 DFPT Γ-point phonons, permittivity and Born charges with their ground state (20 atoms, 24 k-points): 1.9 min on 16 vCPUs (AMD EPYC)."]}}